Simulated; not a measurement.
{"formula": "Sr4Ca4Mg", "space_group": "I4/mmm", "property": "plasma frequency and Fermi velocity", "method": {"name": "r²SCAN", "program": "The DFT code and BoltzTraP2 26.3.1", "known_error": "In our tests on 28 metals, its plasma frequencies missed the measured ones by 13% in the median and were mostly too high, most of all in the magnets Fe and FeSn, at 1.7 and 2.6 times the measured."}, "notes": ["BoltzTraP2 interpolated the bands from 2418 irreducible k-points. The sums over the Fermi surface are at 300 K, without spin–orbit coupling. The plasma frequency is Drude's, unscreened. All electrons are taken to have one mean free path λ, which isn't calculated. Correlations that make electrons heavier are left out."], "structure": {"cell": {"a": 11.899, "c": 5.824}, "sites": [["Sr", "8i", 0.3178, 0, 0], ["Ca", "8h", 0.3427, 0.3427, 0], ["Mg", "2a", 0, 0, 0]], "relaxed_in": "r²SCAN", "starting_structure": "a calculated one from the Alexandria database"}, "values": {"plasma_frequency_eV": 2.94, "rms_fermi_velocity_1e5_m_per_s": 3.41, "resistivity_times_mean_free_path_1e-16_ohm_m2": 21.2, "lowest_plasma_frequency_eV": 2.86, "highest_plasma_frequency_eV": 3.11, "resistivity_times_mean_free_path_along_best_axis_1e-16_ohm_m2": 18.4, "resistivity_times_mean_free_path_along_worst_axis_1e-16_ohm_m2": 23.0}, "ground_state": {"method": "r²SCAN", "program": "dft", "energy_above_hull_meV_per_atom": 59, "magnetic_order": "none"}, "notes_on_the_results": {"notes": ["The plasma frequency is 2.86 eV in the ab plane and 3.11 along c, with a root mean square of 2.94. On their own k-mesh, these sums have 1.30 states per eV and atom at the Fermi level.", "The resistivity times λ is 23.0 × 10⁻¹⁶ Ω m² in the ab plane and 18.4 along c, with a harmonic mean of 21.2."]}, "run_times": {"this_property": ["r²SCAN single point with band energies (9 atoms, 160 k-points, bands at 29 k-points): 23 s on 4 vCPUs (AMD EPYC).", "r²SCAN single point with band energies, 10 runs (9 atoms, 160 k-points): from 10 s (bands at 78 k-points) to 83 s (bands at 2,418 k-points) on 16 vCPUs (AMD EPYC), summing to 4.8 min.", "BoltzTraP2, band interpolation and Boltzmann transport, 6 runs (9 atoms, 8 bands): from 2 s (29 irreducible k-points) to 37 s (2,418 irreducible k-points) on 4 vCPUs (Intel Xeon), summing to 56 s.", "Together these used 82 vCPU-minutes."]}}